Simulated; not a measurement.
{"formula": "BiFeO3", "space_group": "R3m", "property": "core-level binding energy in X-ray photoemission", "of": {"line": "Bi 4f7/2"}, "method": {"name": "r²SCAN+U (U = 2.5 eV on Fe) without the valence electrons' spin–orbit coupling, with a core electron taken out of one atom in a supercell of 80 atoms, and the valence electrons relaxed (ΔSCF)", "program": "dft", "known_error": "We have set no line with a U against a measurement. Without one, r²SCAN's own energies in crystals with a gap were usually too high, by up to 1.3 eV for a 1s line and 3.8 for others."}, "notes": ["The spins were started in the crystal's antiferromagnetic order.", "Counted from the valence band's top, an energy tells as much of that top as of the atom's charge, and a spectrum that is counted from the Fermi level would lie higher.", "The energies are the calculation's own, with no measured line to set their scale. In the supercell, the DFT code's search for a lower state of the electrons was off. Satellites, vibrations and surfaces are left out.", "The remaining notes are on the crystal's structure and ground state.", "A real form can lie above another if it is made at high pressure or temperature. DFT can also misrank two forms, as r²SCAN puts rutile above anatase, and hcp Co above bcc.", "In our tests on oxides, the gap in r²SCAN with a U missed measured ones by 0.5 eV on average, and was about as often too wide as too narrow.", "r²SCAN+U can choose the wrong magnetic order, or give one to a crystal that really has none."], "values": {"binding_energy_from_the_valence_band_top_eV": 157.14, "counted_from": "the valence band's top"}, "structure": {"cell": {"a": 5.625, "c": 7.113}, "sites": [["Bi", "3a", 0, 0, 0], ["Fe", "3a", 0, 0, 0.4245], ["O", "9b", 0.1575, 0.8425, 0.2181]], "relaxed_in": "r²SCAN+U (U = 2.5 eV on Fe)", "starting_structure": "a calculated one from the Materials Project"}, "ground_state": {"method": "r²SCAN+U", "program": "dft", "energy_above_hull_meV_per_atom": 23, "magnetic_order": "antiferromagnetic"}, "notes_on_the_results": {"notes": ["The same calculation in plain r²SCAN gives 157.60 eV.", "The hole leaves the supercell charged. The DFT code adds 0.28 eV for its periodic images, with the electrons' permittivity of 6.8 to 7.7 that it gives in PBEsol+U.", "The remaining notes are on the crystal's structure and ground state.", "Another structure of this formula, a measured one (COD 2102909) in space group R3c, lies 20 meV per atom below the crystal."]}, "run_times": {"this_property": ["r²SCAN+U single point (10 atoms, 32 k-points, spin-polarised): 7 s on 4 vCPUs (AMD EPYC).", "PBEsol+U DFPT permittivity and Born charges with their ground state (10 atoms, 5×5×5 k-mesh, 6×6×6 k-mesh for the field's response in a reduced basis, spin-polarised): 2.4 min on 16 vCPUs (AMD EPYC).", "pydefect, image-charge correction: 3 s on 4 vCPUs (Intel Xeon).", "r²SCAN+U ΔSCF core-level binding energy from a ground state and a core-hole run (80 atoms, 4 k-points, spin-polarised): 89 s on 16 vCPUs (AMD EPYC).", "r²SCAN single point (10 atoms, 32 k-points, spin-polarised): 5 s on 4 vCPUs (AMD EPYC).", "r²SCAN ΔSCF core-level binding energy from a ground state and a core-hole run (80 atoms, 4 k-points, spin-polarised): 81 s on 16 vCPUs (AMD EPYC).", "Together these used 84 vCPU-minutes."]}}